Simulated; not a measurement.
{"material": "amorphous As₄₆Ge₂₁Se₃₃", "nominal_atomic_percent": {"As": 46.0, "Ge": 21.0, "Se": 33.0}, "how_its_cells_were_made": "A learned potential (a NEP) cooled 6 melts of about 100 atoms (starting temperature 1200 K) at 0.7 K/ps, under 0.3 GPa, and another, PET-MAD, annealed them. VASP, in r²SCAN+rVV10 without spin, then relaxed each glass's atoms and volume at 0 K. The melts were cooled under a load, which was chosen to bring six trial glasses near their measured densities. So fast a quench leaves more disorder than a real glass has, and the composition may really crystallise or unmix.", "cell": "Number 2 of 6. One cell's values scatter about the glass's.", "atoms_in_the_cell": {"As": 46, "Ge": 21, "Se": 33}, "structure": {"method": "A learned potential's quench, last relaxed in r²SCAN+rVV10 by our DFT code.", "cubic_cell_side_angstrom": 13.914, "positions_angstrom": {"As": [[3.22, 0.09, 8.42], [12.91, 12.95, 0.73], [13.26, 6.79, 13.72], [12.86, 10.47, 1.44], [10.62, 10.3, 5.0], [5.24, 4.19, 4.0], [4.59, 5.19, 12.96], [1.11, 13.01, 9.27], [10.23, 8.97, 3.0], [6.16, 0.91, 2.41], [2.11, 2.29, 8.72], [10.58, 3.04, 8.89], [13.61, 2.75, 0.5], [7.47, 0.22, 10.44], [7.36, 9.5, 11.8], [1.25, 10.68, 0.4], [4.64, 8.79, 13.81], [1.26, 6.79, 12.2], [11.02, 0.2, 1.76], [3.26, 2.67, 1.2], [5.48, 3.63, 9.48], [11.27, 6.02, 12.43], [2.2, 9.99, 2.61], [7.61, 4.12, 10.72], [1.49, 1.02, 0.62], [13.7, 3.71, 11.21], [1.65, 0.11, 12.04], [3.78, 5.04, 10.62], [6.97, 5.55, 12.68], [5.92, 5.3, 7.63], [4.59, 10.26, 1.9], [4.36, 10.34, 6.91], [11.47, 13.91, 4.17], [0.8, 13.34, 2.39], [1.11, 11.72, 7.12], [2.31, 13.66, 6.1], [0.01, 1.05, 8.23], [4.98, 10.24, 11.85], [12.53, 11.69, 4.46], [13.77, 0.84, 4.18], [6.81, 2.95, 0.9], [1.52, 4.49, 1.05], [4.12, 2.04, 3.44], [4.9, 2.78, 13.27], [7.95, 12.01, 5.23], [12.64, 12.05, 6.88]], "Ge": [[13.6, 5.03, 9.11], [12.26, 9.05, 13.45], [13.27, 2.86, 2.94], [1.52, 7.91, 7.22], [2.18, 8.46, 13.78], [7.53, 13.42, 12.82], [11.85, 9.52, 7.1], [0.18, 8.29, 10.61], [9.99, 11.81, 1.74], [5.96, 13.46, 4.78], [12.39, 6.19, 5.27], [2.09, 2.59, 11.23], [10.53, 5.25, 2.3], [6.71, 10.01, 6.05], [9.79, 13.63, 9.79], [6.73, 7.28, 10.96], [12.47, 1.95, 10.03], [7.86, 10.54, 9.61], [5.24, 12.42, 12.96], [6.77, 2.77, 5.29], [8.89, 7.45, 4.37]], "Se": [[7.9, 4.28, 6.68], [8.37, 1.64, 13.57], [3.98, 13.91, 11.53], [8.12, 1.59, 3.72], [11.95, 7.16, 2.87], [5.72, 1.14, 6.63], [10.08, 11.32, 9.3], [1.62, 5.58, 7.79], [11.42, 0.33, 11.44], [8.42, 6.16, 9.65], [6.39, 12.37, 9.19], [4.53, 7.31, 10.04], [10.66, 4.3, 0.16], [1.67, 9.34, 9.11], [9.17, 11.77, 13.33], [4.1, 4.6, 6.07], [10.19, 6.79, 6.25], [10.14, 0.95, 7.76], [7.77, 11.54, 2.87], [12.29, 3.93, 7.41], [11.17, 3.57, 3.86], [12.4, 7.07, 9.46], [8.3, 5.72, 2.82], [3.57, 8.26, 6.04], [13.72, 8.53, 5.66], [7.63, 8.88, 7.93], [4.1, 12.49, 1.1], [2.01, 7.65, 2.12], [10.1, 8.03, 13.15], [3.89, 12.02, 5.15], [1.0, 4.56, 3.39], [6.63, 8.09, 4.63], [13.02, 10.18, 11.5]]}}, "density": {"method": "The volume that VASP's r²SCAN+rVV10 gave after the learned potential's quench.", "known_error": "It was about 4% under the measured density in 32 chalcogenide glasses and films.", "g_per_cm3": 4.67}, "thermal_conductivity": {"method": "Calculated by the harmonic theory of Allen and Feldman, in r²SCAN+rVV10 without spin, by our plane-wave PAW DFT code. That relaxed the cell's atoms again at its volume, to 0.003 eV/Å, and found its force constants by perturbation theory, at 300 eV and Γ. They were interpolated to 4×4×4 wavevectors, with the long-ranged forces of the Born charges. A mode's diffusivity sums its couplings to the others by the heat flux, and we gave that sum's delta function a Gaussian's standard deviation of 0.46 meV, which is four spacings of the lower half of the modes. The modes have Bose–Einstein statistics, and the structure is frozen at every temperature. Anharmonicity, the long free paths of sound waves, any electrons' heat and a film's interfaces are left out.", "known_error": "It usually reads low, and it failed its check on changes. For about 35 chalcogenide glasses and films at room temperature, it gave a median of about 0.75 of the measured value, and 0.6 to 1.15 for eight in ten. Most bulk selenides read about 0.7, as did Ge₂Sb₂Te₅, the best-measured film, while one laboratory's films and two Te-rich glasses mostly read high. It followed the changes among bulk Ge–Ga–Se glasses, but among like tellurides it did worse than assuming none. Other temperatures are unchecked, and many such glasses soften or crystallise below 600 K.", "at_300_k_w_per_m_k": 0.158, "along_x_y_and_z_at_300_k_w_per_m_k": [0.158, 0.179, 0.137], "by_temperature_w_per_m_k": {"100 K": 0.142, "150 K": 0.151, "200 K": 0.155, "250 K": 0.157, "300 K": 0.158, "400 K": 0.159, "500 K": 0.16, "600 K": 0.16}}, "dielectric_response": {"method": "Perturbation theory in r²SCAN+rVV10 by our DFT code, on one shifted k-point, with the ions' part from the harmonic modes at Γ. One soft mode can dominate that part in a cell.", "known_error": "These weren't checked against measurements, and defect levels in a quenched cell's gap can inflate them. In 99 chalcogenide cells the electronic constant was a median 6% above that of a method in VASP, and the static one 9%. In this cell, the program warned that the k-points may be too few for this response.", "electronic_dielectric_constant": 10.9, "static_dielectric_constant": 18.3, "mean_born_charges_e": {"As": 0.18, "Ge": 2.07, "Se": -1.57}}, "run_times": ["r²SCAN+rVV10 relaxation, perturbation theory with a field and Allen–Feldman sums in our DFT code (100 atoms): 1,068 s on 16 vCPUs (AMD EPYC)."]}